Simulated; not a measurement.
{"material": "amorphous Tm₀.₆Ga₀.₄O₁.₅ on InGaAs₂", "family": "amorphous insulators on silicon, germanium and other cubic channels", "design": {"channel": "InGaAs2", "host": "Tm", "guest": "Ga", "share": 0.4, "nitrogen": 0}, "what": "one periodic stack of amorphous Tm₀.₆Ga₀.₄O₁.₅ and InGaAs₂(001), with two interfaces", "formula": "Ga48In24Tm36As40O102", "method": "A stack is periodic, with two abrupt interfaces on InGaAs₂(001), and has no native oxide, interlayer, hydrogen or fixed charge. Both of the channel's faces end in Ga and In. The insulator has just enough extra anions to take the electrons of the faces' cut bonds. The channel is an unstrained, ordered cell of eight atoms, and not a random alloy. The insulator was melted and quenched between the faces by the learned potential PET-MAD, with every mass set to 25 u, under restraints that keep the channel whole, its back bonds free of anions, the anions apart and the film unpolarised. Then r²SCAN relaxed it for up to about eight steps at one k-point, with the channel's inner planes held, and lined up the two sides by the potentials at their atoms. The insulator's edges are medians over 6 cells of the glass alone, which PET-MAD quenched and r²SCAN relaxed. They are from PBE0 with 1/ε∞ of exact exchange, in one snapshot of PET-MAD's zero-point and 300 K vibrations. The channel's edges are HSE06's at r²SCAN's lattice, with the valence edge raised as spin–orbit coupling raises r²SCAN's. The code is our DFT code, but for the channel's lattice and spin–orbit shift and the glass's ε∞, which are VASP's.", "check_against_measurements": {"summary": "This method failed its check, against internal photoemission from one group on 12 channels and photoemission from seven groups on silicon. Between channels, a change in the insulator's conduction edge over the channel's valence edge was 0.68 eV off (root mean square), where 0.5 was allowed and predicting no change gives 0.70. A change of insulator was 0.69 eV off for electrons, against 0.64, and 0.87 for holes, against 0.92. Without silica, both were about twice as far off as predicting no change. Against internal photoemission, the conduction edges of insulators other than silica lay 0.5 eV too low on silicon, on average, and 0.5 eV too high on germanium. Barriers for holes were 0.7 eV too high on average, and Al₂O₃'s and HfO₂'s on silicon 0.9 to 2.3 eV too high. Nine of the alloy channels weren't compared, SiGe among them. The channel's gap, which the barrier for electrons subtracts, is unchecked, as are the density, the permittivity and the bonds.", "properties": {}}, "known_limit": "Where our DFT code holds a lanthanide's 4f shell in the core, it uses pslibrary's PAW files with an added f projector. That projector was set by agreement with VASP, so a repeat in VASP isn't wholly independent.", "caveats": ["The potential feels no long-range field, and it sets where the ions near the interface end up, and so the interface's dipole. Melting eight pairs again in r²SCAN moved their mean barriers by up to 0.7 eV, and the standard errors leave that out.", "A stack has a gap if r²SCAN gives it over 0.3 eV at its one k-point. The others are averaged in, and the mean is unsound if they are the majority.", "The learned potential treated Tm as Lu. DFT has Tm with its 4f shell in the core, so the edges leave out any 4f levels.", "By our own rule, a cell is partly crystallised if its cations' strongest Bragg peak is over half a perfect crystal's. Glassy ones have 0.15 to 0.4 of it, and some lie between.", "The hybrid's gaps of these glasses can miss those of real films by about 2 eV either way. Silica's is 9.9 eV against a measured 8.9 (Afanas'ev and Stesmans, 2000)."], "this_stack": {"electron_barrier_ev": 2.021, "hole_barrier_ev": 2.697, "r2scan_gap_at_one_k_point_ev": 1.452}, "mean_of_all_stacks": {"electron_barrier_ev": 2.121, "hole_barrier_ev": 2.596, "percent_with_a_gap": 100.0}, "partly_crystallised": false, "strongest_bragg_peak_of_the_cations": 0.175, "mean_atom_of_the_channel_faces": {"bonds_to_insulator_anions": 2.125, "bonds_to_insulator_cations": 0.062, "bonds_along_the_face": 0.0, "share_with_under_four_bonds": 0.062}, "largest_force_left_ev_angstrom": 0.1, "quench_ps": 14.4, "structure_from_learned_potential": {"lattice_angstrom": [[11.782, 0.0, 0.0], [0.0, 11.782, 0.0], [0.0, 0.0, 32.543]], "sites_fractional": [["Ga", 0.0067, 0.9918, 0.4527], ["In", 0.2809, 0.2743, 0.4555], ["Ga", 0.038, 0.474, 0.4567], ["In", 0.2862, 0.7879, 0.4432], ["Ga", 0.5203, 0.9894, 0.4479], ["In", 0.7319, 0.2052, 0.4638], ["Ga", 0.4862, 0.4983, 0.4473], ["In", 0.7833, 0.7736, 0.4493], ["As", 0.1324, 0.3644, 0.4045], ["As", 0.3958, 0.128, 0.4109], ["As", 0.1186, 0.88, 0.4033], ["As", 0.3885, 0.6318, 0.4026], ["As", 0.6176, 0.363, 0.4124], ["As", 0.8913, 0.1332, 0.4107], ["As", 0.6282, 0.8673, 0.4018], ["As", 0.9025, 0.6139, 0.4143], ["Ga", 0.9988, 0.2508, 0.3618], ["In", 0.2565, 0.0103, 0.3619], ["Ga", 0.0011, 0.7457, 0.3625], ["In", 0.251, 0.5033, 0.3602], ["Ga", 0.5048, 0.2534, 0.3624], ["In", 0.7598, 0.0093, 0.3622], ["Ga", 0.506, 0.7528, 0.3585], ["In", 0.7512, 0.4979, 0.3663], ["As", 0.1151, 0.125, 0.3168], ["As", 0.385, 0.375, 0.3168], ["As", 0.1151, 0.625, 0.3168], ["As", 0.385, 0.875, 0.3168], ["As", 0.6151, 0.125, 0.3168], ["As", 0.885, 0.375, 0.3168], ["As", 0.6151, 0.625, 0.3168], ["As", 0.885, 0.875, 0.3168], ["Ga", 0.0, 0.0, 0.2715], ["In", 0.25, 0.25, 0.2715], ["Ga", 0.0, 0.5, 0.2715], ["In", 0.25, 0.75, 0.2715], ["Ga", 0.5, 0.0, 0.2715], ["In", 0.75, 0.25, 0.2715], ["Ga", 0.5, 0.5, 0.2715], ["In", 0.75, 0.75, 0.2715], ["As", 0.1151, 0.375, 0.2263], ["As", 0.385, 0.125, 0.2263], ["As", 0.1151, 0.875, 0.2263], ["As", 0.385, 0.625, 0.2263], ["As", 0.6151, 0.375, 0.2263], ["As", 0.885, 0.125, 0.2263], ["As", 0.6151, 0.875, 0.2263], ["As", 0.885, 0.625, 0.2263], ["Ga", 0.0, 0.25, 0.181], ["In", 0.25, 0.0, 0.181], ["Ga", 0.0, 0.75, 0.181], ["In", 0.25, 0.5, 0.181], ["Ga", 0.5, 0.25, 0.181], ["In", 0.75, 0.0, 0.181], ["Ga", 0.5, 0.75, 0.181], ["In", 0.75, 0.5, 0.181], ["As", 0.1151, 0.125, 0.1358], ["As", 0.385, 0.375, 0.1358], ["As", 0.1151, 0.625, 0.1358], ["As", 0.385, 0.875, 0.1358], ["As", 0.6151, 0.125, 0.1358], ["As", 0.885, 0.375, 0.1358], ["As", 0.6151, 0.625, 0.1358], ["As", 0.885, 0.875, 0.1358], ["Ga", 0.0023, 0.0008, 0.09], ["In", 0.2473, 0.2557, 0.0896], ["Ga", 0.0008, 0.5013, 0.0914], ["In", 0.2437, 0.7559, 0.091], ["Ga", 0.5038, 0.0003, 0.092], ["In", 0.75, 0.246, 0.0886], ["Ga", 0.4925, 0.4995, 0.0891], ["In", 0.7453, 0.7556, 0.0905], ["As", 0.1248, 0.3969, 0.0439], ["As", 0.3796, 0.1177, 0.0461], ["As", 0.1331, 0.8938, 0.0417], ["As", 0.3623, 0.622, 0.0439], ["As", 0.6097, 0.3743, 0.0421], ["As", 0.8865, 0.1161, 0.0439], ["As", 0.6234, 0.891, 0.0458], ["As", 0.8895, 0.632, 0.0466], ["Ga", 0.0005, 0.2661, 0.0085], ["In", 0.2944, 0.9875, 0.9878], ["Ga", 0.0063, 0.7678, 0.0053], ["In", 0.1989, 0.5606, 0.9866], ["Ga", 0.506, 0.225, 0.0027], ["In", 0.788, 0.9738, 0.9888], ["Ga", 0.4787, 0.7694, 0.0141], ["In", 0.7692, 0.4906, 0.0039], ["O", 0.8434, 0.8347, 0.6556], ["Tm", 0.3131, 0.7198, 0.5953], ["O", 0.4174, 0.89, 0.4757], ["O", 0.1107, 0.5591, 0.7139], ["Ga", 0.5693, 0.5773, 0.9408], ["Ga", 0.8792, 0.0658, 0.8894], ["O", 0.9099, 0.8507, 0.9715], ["O", 0.075, 0.8331, 0.6402], ["Ga", 0.7732, 0.4562, 0.786], ["Tm", 0.103, 0.5243, 0.6017], ["O", 0.9724, 0.3649, 0.4912], ["O", 0.4957, 0.3559, 0.7846], ["O", 0.5029, 0.6178, 0.7841], ["O", 0.2654, 0.2745, 0.8832], ["Tm", 0.0216, 0.8374, 0.5783], ["O", 0.1995, 0.8057, 0.4982], ["O", 0.3925, 0.0401, 0.6437], ["Tm", 0.7427, 0.9652, 0.6258], ["O", 0.7166, 0.52, 0.9447], ["O", 0.2622, 0.2629, 0.7897], ["O", 0.5674, 0.6924, 0.9772], ["O", 0.3642, 0.3085, 0.6338], ["Tm", 0.2108, 0.9807, 0.6351], ["Ga", 0.8274, 0.6782, 0.6574], ["Tm", 0.7974, 0.6966, 0.5503], ["O", 0.0909, 0.6964, 0.9595], ["Tm", 0.4746, 0.8931, 0.6751], ["O", 0.8942, 0.335, 0.5734], ["Tm", 0.4872, 0.1842, 0.6728], ["O", 0.7789, 0.7575, 0.7518], ["O", 0.5028, 0.1697, 0.9519], ["Ga", 0.9682, 0.9153, 0.6768], ["O", 0.0066, 0.9797, 0.8907], ["Tm", 0.1273, 0.1527, 0.905], ["Tm", 0.5966, 0.2133, 0.8064], ["O", 0.4071, 0.8576, 0.9729], ["Tm", 0.3686, 0.4768, 0.6586], ["O", 0.6161, 0.6557, 0.5681], ["O", 0.2059, 0.2585, 0.5109], ["O", 0.5086, 0.7821, 0.724], ["O", 0.8102, 0.3969, 0.6709], ["O", 0.1475, 0.5552, 0.4891], ["O", 0.2872, 0.6898, 0.7397], ["Tm", 0.487, 0.0209, 0.5848], ["O", 0.1416, 0.0086, 0.7683], ["Tm", 0.7692, 0.9717, 0.5195], ["O", 0.6927, 0.7972, 0.506], ["O", 0.8508, 0.1386, 0.5219], ["O", 0.303, 0.6137, 0.9288], ["O", 0.0814, 0.3798, 0.8488], ["O", 0.4917, 0.4395, 0.9331], ["O", 0.6868, 0.4816, 0.74], ["O", 0.0765, 0.6005, 0.8784], ["Tm", 0.9953, 0.2157, 0.6382], ["O", 0.2637, 0.065, 0.9331], ["O", 0.9085, 0.9271, 0.8152], ["Ga", 0.0495, 0.4572, 0.8993], ["O", 0.6911, 0.0756, 0.772], ["O", 0.3614, 0.1035, 0.5514], ["Tm", 0.3773, 0.1149, 0.8817], ["Ga", 0.8477, 0.3946, 0.5224], ["O", 0.333, 0.4392, 0.7221], ["O", 0.8642, 0.0306, 0.707], ["O", 0.0303, 0.8279, 0.7181], ["O", 0.8966, 0.4375, 0.8912], ["O", 0.8006, 0.5823, 0.8175], ["O", 0.7068, 0.3202, 0.5135], ["Tm", 0.2928, 0.2684, 0.5716], ["Ga", 0.3721, 0.3131, 0.7529], ["O", 0.0031, 0.4138, 0.6374], ["O", 0.9028, 0.6181, 0.7007], ["Ga", 0.5828, 0.3559, 0.8956], ["O", 0.9279, 0.1487, 0.7881], ["O", 0.0957, 0.0474, 0.495], ["O", 0.4636, 0.0823, 0.8148], ["O", 0.7523, 0.0826, 0.8558], ["Ga", 0.675, 0.3781, 0.6969], ["Ga", 0.5123, 0.9326, 0.8271], ["O", 0.1847, 0.4994, 0.7961], ["O", 0.9919, 0.7173, 0.7928], ["O", 0.4056, 0.8612, 0.5616], ["Tm", 0.9747, 0.438, 0.7058], ["O", 0.3019, 0.8295, 0.6552], ["Tm", 0.019, 0.1056, 0.734], ["Ga", 0.9302, 0.7281, 0.7413], ["Tm", 0.0394, 0.2006, 0.5278], ["Tm", 0.6102, 0.4801, 0.5373], ["O", 0.4948, 0.968, 0.8848], ["O", 0.1191, 0.1992, 0.5892], ["O", 0.6431, 0.8584, 0.8216], ["O", 0.8808, 0.3603, 0.9908], ["O", 0.3904, 0.173, 0.7291], ["O", 0.648, 0.2292, 0.7104], ["O", 0.2236, 0.5914, 0.6414], ["Ga", 0.5377, 0.3467, 0.6096], ["O", 0.5701, 0.1933, 0.6107], ["O", 0.2223, 0.4434, 0.5649], ["O", 0.6887, 0.3988, 0.5945], ["Tm", 0.0945, 0.9328, 0.8284], ["Ga", 0.8144, 0.0451, 0.8039], ["Tm", 0.1677, 0.7256, 0.688], ["O", 0.7888, 0.5349, 0.524], ["O", 0.8173, 0.1013, 0.9399], ["Tm", 0.5425, 0.8286, 0.926], ["Tm", 0.5067, 0.7454, 0.5188], ["O", 0.6074, 0.4656, 0.8553], ["O", 0.0241, 0.2614, 0.7026], ["O", 0.6981, 0.2812, 0.9186], ["Ga", 0.4127, 0.7441, 0.7679], ["O", 0.8476, 0.7317, 0.881], ["O", 0.5278, 0.2274, 0.8692], ["Tm", 0.8685, 0.2879, 0.9319], ["O", 0.6143, 0.0215, 0.6793], ["Ga", 0.8392, 0.4379, 0.6166], ["O", 0.4655, 0.3878, 0.5619], ["Ga", 0.2345, 0.5426, 0.7469], ["Tm", 0.7402, 0.207, 0.5745], ["Tm", 0.0204, 0.5575, 0.8155], ["O", 0.3574, 0.4633, 0.8471], ["O", 0.443, 0.6253, 0.6294], ["O", 0.2229, 0.0612, 0.8463], ["O", 0.6345, 0.0581, 0.4786], ["O", 0.1564, 0.4388, 0.939], ["Tm", 0.3251, 0.4352, 0.9096], ["O", 0.137, 0.6864, 0.5718], ["Tm", 0.8003, 0.78, 0.8182], ["Ga", 0.189, 0.6874, 0.9043], ["O", 0.8791, 0.9146, 0.4694], ["Ga", 0.1081, 0.6894, 0.5143], ["O", 0.866, 0.6, 0.6087], ["O", 0.1657, 0.9419, 0.5748], ["O", 0.6636, 0.0303, 0.5694], ["Ga", 0.5807, 0.6905, 0.6222], ["O", 0.7494, 0.3189, 0.8112], ["O", 0.5775, 0.8511, 0.6244], ["O", 0.8399, 0.1254, 0.621], ["Ga", 0.4912, 0.4902, 0.8174], ["O", 0.6733, 0.6533, 0.6661], ["O", 0.9625, 0.7285, 0.525], ["O", 0.9564, 0.2008, 0.879], ["O", 0.553, 0.5854, 0.487], ["O", 0.0394, 0.2189, 0.9564], ["Ga", 0.2906, 0.5064, 0.5191], ["O", 0.0643, 0.0472, 0.6676], ["O", 0.666, 0.9401, 0.9441], ["O", 0.1447, 0.8128, 0.8778], ["Ga", 0.2323, 0.3682, 0.8298], ["Tm", 0.6401, 0.6618, 0.7338], ["O", 0.5416, 0.3948, 0.6663], ["O", 0.9316, 0.4315, 0.7745], ["Tm", 0.7532, 0.5752, 0.8825], ["Tm", 0.6375, 0.1031, 0.9133], ["O", 0.3617, 0.6371, 0.5358], ["Tm", 0.9786, 0.8061, 0.9126], ["Tm", 0.2653, 0.9688, 0.5227], ["O", 0.5936, 0.6728, 0.8962], ["O", 0.3651, 0.4272, 0.4768], ["Tm", 0.3001, 0.0776, 0.7841], ["Ga", 0.7178, 0.0857, 0.7164], ["O", 0.3873, 0.8724, 0.7979], ["Tm", 0.9253, 0.2925, 0.8243], ["O", 0.8418, 0.8777, 0.5733]]}, "structure_after_r2scan": {"lattice_angstrom": [[11.782, 0.0, 0.0], [0.0, 11.782, 0.0], [0.0, 0.0, 32.543]], "sites_fractional": [["Ga", 0.9994, 0.9862, 0.4532], ["In", 0.2748, 0.2698, 0.4558], ["Ga", 0.0303, 0.468, 0.4562], ["In", 0.2798, 0.7814, 0.4436], ["Ga", 0.5137, 0.9849, 0.448], ["In", 0.7269, 0.1998, 0.4645], ["Ga", 0.4783, 0.494, 0.4472], ["In", 0.7778, 0.7664, 0.4503], ["As", 0.1274, 0.3595, 0.4045], ["As", 0.3923, 0.1258, 0.4108], ["As", 0.1148, 0.8767, 0.4037], ["As", 0.3854, 0.6292, 0.4022], ["As", 0.613, 0.3592, 0.4131], ["As", 0.888, 0.1313, 0.4114], ["As", 0.6247, 0.8636, 0.4024], ["As", 0.8995, 0.6109, 0.4141], ["Ga", 0.9956, 0.2471, 0.3617], ["In", 0.2533, 0.0071, 0.3623], ["Ga", 0.9986, 0.7437, 0.3626], ["In", 0.2472, 0.4993, 0.3607], ["Ga", 0.5023, 0.2513, 0.3624], ["In", 0.7568, 0.0064, 0.363], ["Ga", 0.5037, 0.7508, 0.3586], ["In", 0.7476, 0.4946, 0.3669], ["As", 0.1151, 0.125, 0.3168], ["As", 0.385, 0.375, 0.3168], ["As", 0.1151, 0.625, 0.3168], ["As", 0.385, 0.875, 0.3168], ["As", 0.6151, 0.125, 0.3168], ["As", 0.885, 0.375, 0.3168], ["As", 0.6151, 0.625, 0.3168], ["As", 0.885, 0.875, 0.3168], ["Ga", 0.0, 0.0, 0.2715], ["In", 0.25, 0.25, 0.2715], ["Ga", 0.0, 0.5, 0.2715], ["In", 0.25, 0.75, 0.2715], ["Ga", 0.5, 0.0, 0.2715], ["In", 0.75, 0.25, 0.2715], ["Ga", 0.5, 0.5, 0.2715], ["In", 0.75, 0.75, 0.2715], ["As", 0.1151, 0.375, 0.2263], ["As", 0.385, 0.125, 0.2263], ["As", 0.1151, 0.875, 0.2263], ["As", 0.385, 0.625, 0.2263], ["As", 0.6151, 0.375, 0.2263], ["As", 0.885, 0.125, 0.2263], ["As", 0.6151, 0.875, 0.2263], ["As", 0.885, 0.625, 0.2263], ["Ga", 0.0, 0.25, 0.181], ["In", 0.25, 0.0, 0.181], ["Ga", 0.0, 0.75, 0.181], ["In", 0.25, 0.5, 0.181], ["Ga", 0.5, 0.25, 0.181], ["In", 0.75, 0.0, 0.181], ["Ga", 0.5, 0.75, 0.181], ["In", 0.75, 0.5, 0.181], ["As", 0.1151, 0.125, 0.1358], ["As", 0.385, 0.375, 0.1358], ["As", 0.1151, 0.625, 0.1358], ["As", 0.385, 0.875, 0.1358], ["As", 0.6151, 0.125, 0.1358], ["As", 0.885, 0.375, 0.1358], ["As", 0.6151, 0.625, 0.1358], ["As", 0.885, 0.875, 0.1358], ["Ga", 0.0005, 0.0013, 0.0896], ["In", 0.246, 0.2564, 0.09], ["Ga", 0.0013, 0.5004, 0.0911], ["In", 0.2438, 0.7549, 0.0906], ["Ga", 0.5038, 0.9994, 0.0921], ["In", 0.751, 0.2446, 0.0884], ["Ga", 0.4916, 0.5, 0.0892], ["In", 0.7456, 0.7547, 0.0902], ["As", 0.1231, 0.3934, 0.0433], ["As", 0.3762, 0.1157, 0.0479], ["As", 0.1304, 0.8937, 0.0422], ["As", 0.3579, 0.615, 0.0441], ["As", 0.608, 0.3727, 0.043], ["As", 0.8817, 0.1114, 0.043], ["As", 0.6201, 0.8877, 0.0455], ["As", 0.8889, 0.6296, 0.0465], ["Ga", 0.9965, 0.2624, 0.0083], ["In", 0.2937, 0.9855, 0.989], ["Ga", 0.0036, 0.7671, 0.0057], ["In", 0.189, 0.5591, 0.9867], ["Ga", 0.5029, 0.2231, 0.0047], ["In", 0.7798, 0.9642, 0.9875], ["Ga", 0.4739, 0.7639, 0.0151], ["In", 0.7677, 0.4872, 0.0044], ["O", 0.8278, 0.8257, 0.6564], ["Tm", 0.299, 0.7175, 0.5945], ["O", 0.4085, 0.8863, 0.4758], ["O", 0.0986, 0.5514, 0.7149], ["Ga", 0.5578, 0.5657, 0.9432], ["Ga", 0.8658, 0.0521, 0.8877], ["O", 0.9045, 0.8438, 0.9715], ["O", 0.0607, 0.8258, 0.6393], ["Ga", 0.7605, 0.4495, 0.7859], ["Tm", 0.0883, 0.5175, 0.6004], ["O", 0.9625, 0.3604, 0.4908], ["O", 0.4795, 0.3478, 0.7869], ["O", 0.4855, 0.609, 0.7859], ["O", 0.2486, 0.2624, 0.8849], ["Tm", 0.0135, 0.8327, 0.5766], ["O", 0.1904, 0.7978, 0.4982], ["O", 0.3809, 0.0321, 0.6444], ["Tm", 0.7323, 0.9601, 0.6268], ["O", 0.7062, 0.5103, 0.946], ["O", 0.2471, 0.2583, 0.7909], ["O", 0.5588, 0.6845, 0.978], ["O", 0.3502, 0.3005, 0.6344], ["Tm", 0.1998, 0.9755, 0.6356], ["Ga", 0.8136, 0.6694, 0.6585], ["Tm", 0.786, 0.6914, 0.5513], ["O", 0.0851, 0.6937, 0.9612], ["Tm", 0.4628, 0.8826, 0.6754], ["O", 0.885, 0.3301, 0.5733], ["Tm", 0.4714, 0.178, 0.6729], ["O", 0.7649, 0.7523, 0.7532], ["O", 0.4961, 0.1545, 0.9566], ["Ga", 0.9546, 0.9061, 0.6755], ["O", 0.993, 0.9647, 0.89], ["Tm", 0.113, 0.1367, 0.905], ["Tm", 0.583, 0.2073, 0.8088], ["O", 0.4016, 0.8526, 0.9747], ["Tm", 0.3522, 0.4707, 0.6582], ["O", 0.6047, 0.6481, 0.5684], ["O", 0.1961, 0.2516, 0.5105], ["O", 0.4941, 0.7753, 0.7258], ["O", 0.7973, 0.3924, 0.6714], ["O", 0.1387, 0.5476, 0.4891], ["O", 0.272, 0.685, 0.7403], ["Tm", 0.4774, 0.014, 0.5856], ["O", 0.1262, 0.0023, 0.7685], ["Tm", 0.759, 0.9661, 0.5194], ["O", 0.6835, 0.7907, 0.5061], ["O", 0.8399, 0.1341, 0.5208], ["O", 0.2914, 0.6028, 0.929], ["O", 0.0683, 0.3766, 0.8498], ["O", 0.479, 0.4275, 0.9367], ["O", 0.6719, 0.4741, 0.7405], ["O", 0.0558, 0.5973, 0.8813], ["Tm", 0.9833, 0.2105, 0.6377], ["O", 0.2531, 0.0557, 0.9342], ["O", 0.8902, 0.9231, 0.8159], ["Ga", 0.0342, 0.45, 0.9004], ["O", 0.6743, 0.0724, 0.7717], ["O", 0.352, 0.0966, 0.5517], ["Tm", 0.3613, 0.1044, 0.8815], ["Ga", 0.8381, 0.3905, 0.5223], ["O", 0.3209, 0.4338, 0.7227], ["O", 0.8461, 0.0233, 0.7054], ["O", 0.0163, 0.8228, 0.718], ["O", 0.8821, 0.4252, 0.8912], ["O", 0.7854, 0.5763, 0.8175], ["O", 0.6975, 0.3152, 0.5137], ["Tm", 0.2826, 0.261, 0.5716], ["Ga", 0.3578, 0.3077, 0.7539], ["O", 0.9914, 0.4073, 0.6382], ["O", 0.8897, 0.6123, 0.7023], ["Ga", 0.5689, 0.3451, 0.8983], ["O", 0.9115, 0.1433, 0.7873], ["O", 0.085, 0.0379, 0.4973], ["O", 0.448, 0.0758, 0.8155], ["O", 0.7366, 0.0777, 0.8553], ["Ga", 0.6606, 0.3737, 0.6965], ["Ga", 0.4948, 0.9256, 0.8275], ["O", 0.1739, 0.4987, 0.798], ["O", 0.9803, 0.7174, 0.794], ["O", 0.3982, 0.8542, 0.5612], ["Tm", 0.9622, 0.4311, 0.7065], ["O", 0.2878, 0.8235, 0.6561], ["Tm", 0.002, 0.0964, 0.733], ["Ga", 0.9158, 0.7252, 0.7422], ["Tm", 0.0285, 0.1965, 0.5272], ["Tm", 0.5992, 0.4729, 0.5368], ["O", 0.482, 0.9603, 0.8857], ["O", 0.1085, 0.1905, 0.5886], ["O", 0.6242, 0.8487, 0.823], ["O", 0.8767, 0.3558, 0.9905], ["O", 0.3738, 0.1678, 0.7296], ["O", 0.6324, 0.2243, 0.7091], ["O", 0.2078, 0.5863, 0.6406], ["Ga", 0.5266, 0.3416, 0.6101], ["O", 0.5576, 0.1878, 0.6108], ["O", 0.2119, 0.4365, 0.5647], ["O", 0.678, 0.3918, 0.5947], ["Tm", 0.0793, 0.919, 0.8269], ["Ga", 0.798, 0.0414, 0.803], ["Tm", 0.1538, 0.7172, 0.6878], ["O", 0.7783, 0.5299, 0.5243], ["O", 0.8059, 0.0886, 0.9388], ["Tm", 0.5305, 0.8165, 0.9254], ["Tm", 0.4972, 0.7404, 0.5185], ["O", 0.5926, 0.4526, 0.8571], ["O", 0.0095, 0.2537, 0.7026], ["O", 0.6837, 0.2694, 0.9212], ["Ga", 0.3973, 0.7368, 0.7692], ["O", 0.832, 0.721, 0.8817], ["O", 0.5121, 0.2172, 0.872], ["Tm", 0.8562, 0.2749, 0.9327], ["O", 0.5988, 0.0156, 0.679], ["Ga", 0.8278, 0.4312, 0.617], ["O", 0.4542, 0.3816, 0.5625], ["Ga", 0.2225, 0.5368, 0.7479], ["Tm", 0.7273, 0.2022, 0.5743], ["Tm", 0.0069, 0.5551, 0.8162], ["O", 0.3434, 0.453, 0.8505], ["O", 0.4282, 0.6229, 0.6301], ["O", 0.207, 0.0504, 0.8465], ["O", 0.6261, 0.0541, 0.4791], ["O", 0.1395, 0.4345, 0.9407], ["Tm", 0.3105, 0.419, 0.913], ["O", 0.1239, 0.6795, 0.5707], ["Tm", 0.7831, 0.7744, 0.8197], ["Ga", 0.1813, 0.6771, 0.9028], ["O", 0.8715, 0.909, 0.4695], ["Ga", 0.0965, 0.6823, 0.5132], ["O", 0.854, 0.5935, 0.6094], ["O", 0.1668, 0.9266, 0.5755], ["O", 0.6545, 0.0247, 0.5699], ["Ga", 0.5685, 0.6823, 0.6224], ["O", 0.7369, 0.3128, 0.8114], ["O", 0.5683, 0.8432, 0.6248], ["O", 0.8289, 0.1212, 0.6199], ["Ga", 0.4758, 0.4819, 0.8197], ["O", 0.6592, 0.6451, 0.6671], ["O", 0.9506, 0.7208, 0.524], ["O", 0.9432, 0.1882, 0.8789], ["O", 0.5443, 0.5808, 0.487], ["O", 0.0294, 0.2092, 0.9567], ["Ga", 0.282, 0.5003, 0.5193], ["O", 0.0489, 0.0396, 0.6671], ["O", 0.6557, 0.9266, 0.9438], ["O", 0.1375, 0.8019, 0.8764], ["Ga", 0.2184, 0.3636, 0.831], ["Tm", 0.6264, 0.6546, 0.7352], ["O", 0.5273, 0.393, 0.666], ["O", 0.92, 0.427, 0.7756], ["Tm", 0.7386, 0.5625, 0.8829], ["Tm", 0.6238, 0.0909, 0.914], ["O", 0.3515, 0.6315, 0.536], ["Tm", 0.9693, 0.7897, 0.9124], ["Tm", 0.2582, 0.9626, 0.5218], ["O", 0.5793, 0.6574, 0.8973], ["O", 0.358, 0.422, 0.4771], ["Tm", 0.2844, 0.0721, 0.7843], ["Ga", 0.7011, 0.081, 0.716], ["O", 0.3692, 0.8658, 0.7987], ["Tm", 0.9128, 0.2862, 0.8249], ["O", 0.8319, 0.8721, 0.5735]]}, "definitions": "The barrier for holes is the channel's valence edge less the insulator's, and that for electrons is the insulator's conduction edge less the channel's. By our own rule, the glass's valence edge passes over one filled level for every 20 anions, which in oxides usually puts it 0.2 to 0.7 eV under the highest, and with nitrogen can put it further. Its conduction edge passes over up to as many empty levels that are spread over fewer than ten atoms.", "run_times": ["r²SCAN and HSE06 on the channel's crystal in our DFT code (8 atoms): 279 s on 16 vCPUs (AMD EPYC).", "melt, quench and vibrations of the glass with PET-MAD, 6 runs (105 atoms): 3,991 to 8,669 s each on 4 vCPUs (AMD EPYC).", "r²SCAN relaxation of the glass in our DFT code, 6 runs (105 atoms): 223 to 891 s each on 16 vCPUs (AMD EPYC, Intel Xeon).", "levels of the glass in our DFT code, once with HSE06 and twice with dielectric-dependent PBE0, 6 runs (105 atoms): 265 to 707 s each on 16 vCPUs (AMD EPYC, Intel Xeon).", "melt and quench of the insulator on the channel with PET-MAD, 10 runs (250 atoms): 590 to 1,364 s each on 16 vCPUs (AMD EPYC, Intel Xeon).", "r²SCAN relaxation of the stack in our DFT code, 10 runs (250 atoms): 371 to 1,033 s each on 16 vCPUs (AMD EPYC, Intel Xeon)."]}